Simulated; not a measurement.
{"material": "amorphous Si₆₄N₃₆ at 2.630 g/cm³", "family": "covalent amorphous films", "design": {"base": "Si", "second": "N", "second_percent": 36, "third": null, "third_percent": 0, "fourth": null, "fourth_percent": 0, "packing": 98}, "nominal_atomic_percent": {"N": 36.0, "Si": 64.0}, "method": "One cell of this glass, which learned potentials quenched from the melt and DFT then relaxed. One cell's values scatter about the glass's. Springs hindered gas molecules from forming while it was hot, and where there is Si they also hinder any O from bonding to C or H. The density is an input. So fast a quench leaves far more dangling bonds than a real film has, and the composition may really crystallise or unmix. VASP then calculated the cells in r²SCAN+rVV10 at one k-point, without spin. A cell counts as relaxed if no force is over 0.15 eV/Å. A learned potential proposes how the ions follow a strain or a field, and directions in which it slides are pinned. That can leave one cell's modulus a fifth too high. The moduli are Voigt's averages, an upper bound. Neighbours are counted within 0.4 Å of the sum of their covalent radii but not across four-membered rings, and their means are over the atoms other than hydrogen. The mean bond length averages each kind of bond's median, and leaves out bonds to hydrogen. The formation energy is from the elements' crystals and molecules, whose runs had their own cutoff and k-meshes, with no correction. The electrons' responses are plain r²SCAN's. The spectrum is of independent electrons on a finer mesh, with the empty bands raised by HSE06's shift. The index is at 633 nm, from ε∞ in a finite field, with that spectrum's dispersion. A defect's absorption can pull a cell's index below √ε∞.", "check_against_measurements": {"summary": "Against measurements on deposited films, at their measured densities, this method's mean error, and its root-mean-square error in a change, were: Young's modulus 15% high and 31% (9 cases, and 4 with no value); index 31% high and 76% (10 cases, and 7 with no value); dielectric constant κ 4% low and 23% (13 cases, and 1 with no value). Over amorphous materials of all sorts, they were 1% high and 2% for 50 bond lengths, and 1% high and 13% for 53 coordination numbers. The index did no better than predicting no change. No formation energy or thermal conductivity was compared.", "properties": {"Young's modulus": {"bar": "missed, with an error in a change of 31%, against a bar of 22% and 143% for predicting no change", "least_change_taken_as_resolved": "37%"}, "dielectric constant κ": {"bar": "missed, with an error in a change of 23%, against a bar of 15% and 40% for predicting no change", "least_change_taken_as_resolved": "27%"}, "mean bond length": {"bar": "missed, with an error in a change of 2.7% among films, against a bar of 2% and 22% for predicting no change", "least_change_taken_as_resolved": "4%"}, "mean coordination number": {"bar": "missed, with an error in a change of 13% (15% among films), against a bar of 10% and 69% for predicting no change", "least_change_taken_as_resolved": "17%"}}, "failed": {"refractive index": "an error in a change of 76%, against a bar of 3.5% and 18% for predicting no change"}}, "atoms_in_the_cell": {"N": 36, "Si": 64}, "density_g_per_cm3": 2.63, "youngs_modulus_gpa": 170.729, "mean_coordination": 3.62, "mean_bond_length_angstrom": 2.004, "formation_energy_ev_per_atom": -0.509, "pressure_gpa": -1.923, "bulk_modulus_gpa": 106.245, "shear_modulus_gpa": 69.279, "failures": [], "structure_from_the_learned_potential": {"cubic_cell_side_angstrom": 11.327, "positions_angstrom": {"N": [[9.921, 10.087, 2.021], [8.189, 2.501, 10.058], [8.792, 7.605, 1.415], [0.822, 10.517, 3.721], [3.176, 0.351, 2.846], [6.297, 6.837, 2.055], [7.03, 7.531, 10.558], [0.832, 0.187, 1.115], [7.556, 9.176, 3.298], [10.65, 5.688, 1.069], [4.248, 5.597, 3.568], [5.478, 10.961, 4.59], [8.283, 1.258, 1.387], [5.443, 7.991, 4.762], [5.794, 10.008, 9.693], [9.904, 0.326, 10.724], [9.904, 9.532, 4.79], [4.807, 9.244, 2.49], [7.964, 5.111, 0.235], [2.264, 9.336, 1.493], [8.375, 9.618, 9.063], [7.182, 7.316, 7.703], [9.417, 8.005, 6.992], [0.502, 7.569, 5.674], [7.505, 9.939, 0.565], [2.728, 7.84, 3.862], [8.178, 0.449, 4.216], [10.042, 3.159, 0.551], [4.653, 9.738, 7.005], [11.3, 7.836, 2.927], [7.371, 9.707, 6.107], [9.439, 0.628, 8.047], [1.377, 5.394, 4.005], [4.749, 7.639, 8.973], [3.636, 6.938, 1.267], [5.689, 0.577, 1.887]], "Si": [[4.015, 6.955, 4.71], [0.238, 5.447, 8.883], [0.367, 3.213, 1.137], [8.825, 1.628, 3.061], [1.322, 2.081, 7.633], [8.273, 10.07, 4.635], [1.817, 10.772, 2.328], [8.165, 3.933, 3.35], [4.483, 1.521, 8.779], [5.15, 3.353, 7.514], [1.274, 4.343, 7.066], [2.63, 6.681, 11.2], [2.593, 1.263, 5.812], [5.339, 2.334, 1.863], [8.613, 6.464, 7.034], [7.471, 6.728, 0.718], [1.672, 1.576, 0.451], [10.853, 9.484, 3.357], [0.155, 4.403, 4.862], [0.587, 0.633, 4.767], [9.285, 4.572, 1.219], [3.701, 11.199, 7.247], [2.392, 10.304, 9.175], [6.197, 0.411, 9.88], [11.187, 2.437, 3.418], [8.431, 9.233, 1.81], [3.356, 8.318, 2.28], [3.723, 6.249, 9.095], [7.944, 1.387, 8.669], [9.222, 5.087, 5.078], [6.956, 0.262, 0.798], [4.628, 3.987, 0.365], [6.611, 1.005, 4.82], [9.374, 4.791, 8.413], [2.339, 1.32, 9.596], [4.758, 10.921, 2.96], [10.756, 10.661, 0.546], [7.209, 9.235, 10.345], [5.97, 3.08, 3.961], [1.141, 7.138, 4.067], [10.65, 8.729, 6.114], [6.294, 6.881, 9.114], [4.581, 9.295, 8.702], [4.831, 5.839, 1.909], [7.812, 4.217, 10.043], [9.131, 3.303, 6.575], [7.051, 2.277, 6.776], [9.787, 10.704, 9.194], [11.045, 8.646, 10.742], [9.149, 1.808, 11.317], [2.884, 4.471, 3.754], [10.515, 1.391, 6.87], [5.673, 9.538, 5.645], [5.527, 4.65, 9.466], [3.987, 3.192, 5.413], [8.02, 8.853, 7.511], [0.355, 9.392, 8.332], [0.735, 5.245, 0.045], [1.099, 7.2, 7.348], [6.108, 8.248, 3.129], [10.502, 7.347, 1.385], [3.024, 6.008, 6.852], [1.924, 8.906, 11.146], [3.095, 2.095, 2.25]]}}, "structure_relaxed_by_dft": {"cubic_cell_side_angstrom": 11.327, "positions_angstrom": {"N": [[9.934, 10.071, 2.026], [8.189, 2.509, 10.055], [8.802, 7.599, 1.431], [0.85, 10.514, 3.72], [3.183, 0.367, 2.806], [6.286, 6.849, 2.044], [7.035, 7.527, 10.552], [0.822, 0.148, 1.1], [7.558, 9.186, 3.3], [10.642, 5.662, 1.143], [4.241, 5.561, 3.531], [5.474, 10.959, 4.581], [8.284, 1.255, 1.387], [5.448, 7.977, 4.765], [5.835, 10.004, 9.685], [9.929, 0.332, 10.73], [9.914, 9.564, 4.785], [4.803, 9.241, 2.491], [7.974, 5.127, 0.249], [2.262, 9.331, 1.471], [8.407, 9.625, 9.066], [7.204, 7.351, 7.708], [9.438, 8.05, 6.956], [0.553, 7.603, 5.695], [7.518, 9.933, 0.571], [2.75, 7.802, 3.839], [8.166, 0.46, 4.208], [10.004, 3.175, 0.558], [4.676, 9.743, 7.013], [11.309, 7.831, 2.968], [7.379, 9.721, 6.094], [9.441, 0.622, 8.053], [1.385, 5.377, 4.029], [4.736, 7.654, 8.966], [3.634, 6.943, 1.233], [5.682, 0.57, 1.858]], "Si": [[4.025, 6.92, 4.697], [0.185, 5.53, 8.901], [0.325, 3.182, 1.133], [8.824, 1.644, 3.062], [1.321, 2.078, 7.668], [8.285, 10.08, 4.629], [1.821, 10.766, 2.312], [8.133, 3.924, 3.373], [4.51, 1.515, 8.796], [5.187, 3.355, 7.544], [1.203, 4.33, 7.105], [2.573, 6.661, 11.213], [2.597, 1.261, 5.851], [5.331, 2.335, 1.824], [8.633, 6.52, 7.014], [7.477, 6.741, 0.72], [1.624, 1.559, 0.437], [10.864, 9.484, 3.368], [0.126, 4.41, 4.881], [0.614, 0.627, 4.755], [9.25, 4.569, 1.275], [3.754, 11.212, 7.247], [2.397, 10.285, 9.195], [6.235, 0.395, 9.865], [11.175, 2.437, 3.43], [8.442, 9.225, 1.822], [3.353, 8.316, 2.262], [3.679, 6.299, 9.068], [7.951, 1.394, 8.659], [9.212, 5.088, 5.075], [6.969, 0.256, 0.792], [4.529, 3.967, 0.292], [6.604, 1.01, 4.823], [9.341, 4.828, 8.397], [2.372, 1.281, 9.612], [4.761, 10.92, 2.949], [10.746, 10.6, 0.529], [7.254, 9.227, 10.343], [5.943, 3.056, 3.928], [1.152, 7.134, 4.096], [10.712, 8.818, 6.136], [6.297, 6.893, 9.102], [4.589, 9.317, 8.724], [4.825, 5.841, 1.874], [7.844, 4.238, 10.064], [9.159, 3.312, 6.574], [7.073, 2.281, 6.767], [9.836, 10.696, 9.211], [10.933, 8.534, 10.707], [9.152, 1.804, 11.316], [2.878, 4.425, 3.755], [10.525, 1.371, 6.869], [5.686, 9.534, 5.64], [5.559, 4.671, 9.461], [3.976, 3.205, 5.446], [8.043, 8.888, 7.508], [0.384, 9.473, 8.254], [0.696, 5.227, 0.073], [1.113, 7.257, 7.386], [6.112, 8.253, 3.133], [10.531, 7.339, 1.432], [2.996, 5.905, 6.84], [1.808, 8.888, 11.152], [3.083, 2.11, 2.231]]}}, "run_times": ["melt and quenches on learned NEPs in LAMMPS, and an anneal on PET-MAD-S 1.6, 6 runs (100 atoms): 5,206 to 5,975 s each on 4 vCPUs (AMD EPYC).", "r²SCAN+rVV10 relaxation in VASP, 6 runs (100 atoms): 214 to 528 s each on 16 vCPUs (AMD EPYC, Intel Xeon).", "r²SCAN response to a field in VASP, 4 runs (100 atoms): 847 to 1,585 s each on 16 vCPUs (AMD EPYC, Intel Xeon).", "r²SCAN+rVV10 force constants in VASP, 4 runs (100 atoms): 647 to 889 s each on 16 vCPUs (AMD EPYC, Intel Xeon).", "r²SCAN+rVV10 elastic constants in VASP, 6 runs (100 atoms): 549 to 862 s each on 16 vCPUs (AMD EPYC, Intel Xeon).", "HSE06 levels in VASP, 4 runs (100 atoms): 98 to 390 s each on 16 vCPUs (AMD EPYC, Intel Xeon).", "r²SCAN optical spectrum in VASP, 4 runs (100 atoms): 233 to 512 s each on 16 vCPUs (AMD EPYC)."]}